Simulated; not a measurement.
{"formula": "BaFeTeO6", "space_group": "P312", "property": "dielectric response", "method": {"name": "r²SCAN+U (U = 2.5 eV on Fe) finite displacements for the vibrations and the Born charges, by forces and Berry phases, and HSE06 perturbation theory for the electronic permittivity, at 0 K, in its magnetic order and averaged over that order's domains", "program": "dft", "known_error": "In our tests of this method on magnetic insulators in which HSE06 gave a value, most of them with a U, the electronic permittivity was typically 5% from the measured one (12 crystals, whose mean errors reached 10%), and the static one typically 7% (15, many measured at room temperature, whose mean errors reached 21%)."}, "notes": ["Perturbation theory here doesn't take r²SCAN with spin, so the electronic permittivity is HSE06's, on the same structure.", "The indices and the reflectance, at normal incidence, hold well below the gap and above the vibrations, and the polarisability is by Clausius and Mossotti's relation. A single permittivity is a mean over directions, and the single index and the reflectance follow from the mean electronic permittivity. The principal indices are listed lowest first, and the birefringence is their spread.", "Tensors have x along a and y in the plane of a and b, and a Born tensor is that of the atom at its site's listed position, with a row for each direction of the field.", "The listed frequencies are harmonic, at Γ and transverse, with each degenerate set given once. Stability away from Γ wasn't calculated.", "The static permittivity is for a cell that keeps its shape, so it leaves out any part from a piezoelectric strain.", "The values leave out spin–orbit coupling.", "The remaining notes are on the crystal's structure and ground state.", "In our tests on oxides, the gap in r²SCAN with a U missed measured ones by 0.5 eV on average, and was about as often too wide as too narrow.", "r²SCAN+U can choose the wrong magnetic order, or give one to a crystal that really has none."], "caution": "Some of these results are doubtful; see the notes after them.", "structure": {"cell": {"a": 5.182, "c": 5.787}, "sites": [["Ba", "1a", 0, 0, 0], ["Fe", "1d", "1/3", "2/3", 0.5], ["Te", "1f", "2/3", "1/3", 0.5], ["O", "6l", -0.0037, 0.3862, 0.6893]], "relaxed_in": "r²SCAN+U (U = 2.5 eV on Fe)", "starting_structure": "a calculated one from the Alexandria database"}, "values": {"static_permittivity": 13.0, "electronic_permittivity": 4.32, "ionic_permittivity": 8.64, "refractive_index": 2.08, "principal_refractive_indices": [1.78, 2.211, 2.211], "birefringence": 0.432, "reflectance_below_the_gap": 0.123, "electronic_polarisability_Å3_per_formula_unit": 16.9, "static_permittivity_tensor": [[15.4, 0, 0], [0, 15.4, 0], [0, 0, 7.99]], "electronic_permittivity_tensor": [[4.89, 0, 0], [0, 4.89, 0], [0, 0, 3.17]], "born_charges_e": [{"site": "Ba", "mean": 2.95, "tensor": [[2.52, 0, 0], [0, 2.52, 0], [0, 0, 3.82]]}, {"site": "Fe", "mean": 3.42, "tensor": [[4.21, 0, 0], [0, 4.21, 0], [0, 0, 1.86]]}, {"site": "Te", "mean": 5.2, "tensor": [[6.71, 0, 0], [0, 6.71, 0], [0, 0, 2.17]]}, {"site": "O", "mean": -1.93, "tensor": [[-2.51, -0.73, 0.21], [-0.68, -1.97, 0.39], [-0.14, 0.46, -1.31]]}], "infrared_active_frequencies_cm-1": [93, 117, 187, 200, 244, 268, 353, 408, 464, 542, 560, 617, 675], "permittivity_that_each_adds": [2.16, 1.25, 0.0, 0.0, 0.07, 2.66, 0.0, 0.19, 1.92, 0.18, 0.02, 0.11, 0.07], "other_optical_frequencies_cm-1": [276, 586, 687], "highest_polar_longitudinal_frequency_cm-1": 697}, "ground_state": {"method": "r²SCAN+U", "program": "dft", "energy_above_hull_meV_per_atom": 13, "magnetic_order": "ferromagnetic", "kind_of_order_is_decided_in_this_method": false}, "notes_on_the_results": {"notes": ["Of the 8.64 that the ions add to the mean permittivity, 2.66 comes from the vibration at 268 cm⁻¹ (kinetic energy 83% O and 14% Te), 2.16 from that at 93 cm⁻¹ (66% Ba, 15% Te and 13% O) and 1.92 from that at 464 cm⁻¹ (86% O and 11% Fe). The polar vibrations' mean frequency, weighted by what each adds and taken over inverse squares, is 149 cm⁻¹.", "The lowest optical vibration's kinetic energy is 66% Ba, 15% Te and 13% O, and the highest one's 100% O.", "Where the gap without exact exchange is narrow or closed, as it is here, HSE06's electronic permittivity can be far off.", "For comparison, the crystal was relaxed again and calculated wholly in PBEsol, with a U of 3.5 eV on Fe. Its volume there is 1.1% smaller. Its gap on the k-mesh is then 0.39 eV. That gives a mean electronic permittivity of 5.91 and a static one of 15.2, with the lowest vibration at 92 cm⁻¹. That relaxation, and any run in PBEsol with phonons or Berry phases, count in this record's times, but not in its values.", "The remaining notes are on the crystal's structure and ground state.", "The magnetic order is undecided, since the lowest states are too close to rank with confidence.", "A distortion to a lower symmetry strains the crystal by up to 2.6% and shifts atoms by up to 0.08 Å, which is averaged out in the structure that is given."]}, "run_times": {"this_property": ["r²SCAN+U finite-difference Γ-point phonons with their ground state (9 atoms, 300 k-points, spin-polarised): 4.2 min on 16 vCPUs (AMD EPYC).", "r²SCAN+U single point with Berry-phase polarisation, 28 runs (9 atoms, 448 k-points, spin-polarised): 15 to 29 s each on 16 vCPUs (AMD EPYC), summing to 11 min.", "HSE06 single point (9 atoms, 60 k-points, spin-polarised): 2.9 min on 16 vCPUs (AMD EPYC).", "HSE06 DFPT permittivity and Born charges with their ground state (9 atoms, 60 k-points, further k-points of its own for the field's response, spin-polarised): 4.7 min on 32 vCPUs (AMD EPYC).", "PBEsol+U single point, 13 runs (9 atoms, spin-polarised): from 6 s (45 k-points, light settings) to 33 s (384 k-points) on 4 vCPUs (AMD EPYC), summing to 2.8 min.", "PBEsol+U search for the lowest filling of the orbitals, 2 runs (9 atoms, 3×3×3 k-mesh, spin-polarised, light settings): 8 to 9 s each on 4 vCPUs (AMD EPYC).", "PBEsol+U relaxation, 2 runs (9 atoms, spin-polarised): 12 s (300 k-points, 2 steps) and 21 s (144 k-points, 9 steps) on 16 vCPUs (AMD EPYC).", "PBEsol+U single point with band energies (9 atoms, 300 k-points, bands at 277 k-points, spin-polarised): 34 s on 16 vCPUs (AMD EPYC).", "PBEsol+U single point with band energies, 2 runs (9 atoms, 300 k-points, spin-polarised): 24 s (bands at 21 k-points) and 25 s (bands at 15 k-points) on 4 vCPUs (AMD EPYC).", "PBEsol+U DFPT Γ-point phonons, permittivity and Born charges with their ground state (9 atoms, 300 k-points, further k-points of its own for the field's response, spin-polarised): 2.5 min on 16 vCPUs (AMD EPYC).", "Together these used 8.6 vCPU-hours."]}}